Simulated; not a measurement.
{"formula": "Ba3MgTaNbO9", "space_group": "P3m1", "property": "electronic permittivity and Born charges", "method": {"name": "HSE06 perturbation theory, with the ions held, on the structure from r²SCAN", "program": "dft", "known_error": "In our tests of HSE06 on 19 crystals without moments, the electronic permittivity was typically 2% from the measured one, and at worst 35% too low."}, "notes": ["The indices and the reflectance, at normal incidence, hold well below the gap and above the vibrations, and the polarisability is by Clausius and Mossotti's relation. A single permittivity is a mean over directions, and the single index and the reflectance follow from the mean electronic permittivity. The principal indices are listed lowest first, and the birefringence is their spread.", "Tensors have x along a and y in the plane of a and b, and a Born tensor is that of the atom at its site's listed position, with a row for each direction of the field. An element's sites are numbered in the structure's order.", "The structure's stability wasn't tested in HSE06.", "The values leave out spin–orbit coupling.", "The remaining notes are on the crystal's structure and ground state.", "In a wide-gap oxide of Ti, V, Nb, Ta, Mo or W, the gap in r²SCAN is typically 0 to 15% below the measured edge of absorption, by our tests."], "structure": {"cell": {"a": 5.783, "c": 7.101}, "sites": [["Ba", "1a", 0, 0, 0], ["Ba", "1b", "1/3", "2/3", 0.3362], ["Ba", "1c", "2/3", "1/3", 0.667], ["Mg", "1a", 0, 0, 0.5028], ["Ta", "1b", "1/3", "2/3", 0.8237], ["Nb", "1c", "2/3", "1/3", 0.1797], ["O", "3d", 0.1718, 0.8282, 0.6748], ["O", "3d", 0.4993, 0.5007, 0.9996], ["O", "3d", 0.8282, 0.1718, 0.3249]], "relaxed_in": "r²SCAN", "starting_structure": "a calculated one from the Materials Project"}, "values": {"electronic_permittivity": 4.16, "refractive_index": 2.04, "principal_refractive_indices": [2.023, 2.048, 2.048], "birefringence": 0.025, "reflectance_below_the_gap": 0.117, "electronic_polarisability_Å3_per_formula_unit": 25.2, "electronic_permittivity_tensor": [[4.2, 0, 0], [0, 4.2, 0], [0, 0, 4.09]], "born_charges_e": [{"site": "Ba1", "mean": 2.73, "tensor": [[3.03, 0, 0], [0, 3.03, 0], [0, 0, 2.13]]}, {"site": "Ba2", "mean": 2.78, "tensor": [[2.64, 0, 0], [0, 2.64, 0], [0, 0, 3.06]]}, {"site": "Ba3", "mean": 2.77, "tensor": [[2.63, 0, 0], [0, 2.63, 0], [0, 0, 3.06]]}, {"site": "Mg", "mean": 2.8, "tensor": [[2.76, 0, 0], [0, 2.76, 0], [0, 0, 2.89]]}, {"site": "Ta", "mean": 6.42, "tensor": [[6.57, 0, 0], [0, 6.57, 0], [0, 0, 6.12]]}, {"site": "Nb", "mean": 6.36, "tensor": [[6.58, 0, 0], [0, 6.58, 0], [0, 0, 5.93]]}, {"site": "O1", "mean": -2.54, "tensor": [[-2.82, 0.46, -0.56], [0.46, -2.29, 0.32], [-0.68, 0.39, -2.52]]}, {"site": "O2", "mean": -2.88, "tensor": [[-3.48, 0.93, -1.39], [0.93, -2.41, 0.8], [-1.11, 0.64, -2.77]]}, {"site": "O3", "mean": -2.52, "tensor": [[-2.88, 0.53, -0.64], [0.53, -2.26, 0.37], [-0.68, 0.39, -2.44]]}]}, "ground_state": {"method": "r²SCAN", "program": "dft", "energy_above_hull_meV_per_atom": 0, "magnetic_order": "none"}, "run_times": {"this_property": ["HSE06 single point (15 atoms, 18 k-points): 14 s on 16 vCPUs (AMD EPYC).", "HSE06 DFPT permittivity and Born charges with their ground state (15 atoms, 18 k-points, further k-points of its own for the field's response): 64 s on 16 vCPUs (AMD EPYC).", "Together these used 21 vCPU-minutes."]}}